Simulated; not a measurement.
{"formula": "EuF3", "space_group": "Pnma", "property": "magnetic ground state among collinear orders", "method": {"name": "r²SCAN", "program": "dft", "known_error": "On compounds whose moments are Eu's in our tests, it told rightly whether a magnet has a net moment or is an antiferromagnet in 40 of 65, gave a net moment to 25 of the 51 antiferromagnets, and gave moments to all 6 that have no magnetic order. Its competing phases and elements may have used one too. Put on one zero, their energies agreed within 0.13 meV per atom in nine of ten, but about one magnetic run in fifty ended in another state."}, "notes": ["The moments are spins alone, and a site's is that within a sphere whose radius is about 0.4 of its atom's shortest bond.", "r²SCAN puts Eu's filled 4f levels too high, which narrows the gap of a compound of divalent Eu or closes it, and its volume can be 5% too small. It also binds trivalent Eu too weakly, by about 0.6 eV for each Eu atom beyond its usual error, in our test against measurement.", "Beside the open 4f shell of trivalent Ce, Eu or Yb, the gap in r²SCAN usually opens at the 4f levels, and was 4 to 8 times too narrow in our tests on five oxides."], "caution": "Some of these results are doubtful; see the notes after them.", "values": {"magnetic_order": "ferromagnetic", "kind_of_order_is_decided_in_this_method": false, "net_moment_μB_per_formula_unit": 6.0, "magnetisation_T": 1.37, "site_moments_μB": {"Eu": 5.91}, "list_of_orders_from_another_structure_or_filling": [{"order": "spins opposed in none of the Eu–Eu pairs at 3.68 Å, half at 3.99 Å, all at 4.30 Å and 2/3 at 4.41 Å", "energy_meV_per_magnetic_atom": -25}, {"order": "spins opposed in all of the Eu–Eu pairs at 3.68 Å, half at 3.99 Å, none at 4.30 Å and 2/3 at 4.41 Å", "energy_meV_per_magnetic_atom": -25}, {"order": "spins opposed in none of the Eu–Eu pairs at 3.68 Å, half at 3.99 Å, none at 4.30 Å and 1/3 at 4.41 Å", "energy_meV_per_magnetic_atom": -24}, {"order": "spins opposed in half of the Eu–Eu pairs at 3.68 Å, half at 3.99 Å, half at 4.30 Å and 1/3 at 4.41 Å", "energy_meV_per_magnetic_atom": -24}, {"order": "parallel spins", "energy_meV_per_magnetic_atom": 0}]}, "structure": {"cell": {"a": 6.64, "b": 7.017, "c": 4.368}, "sites": [["Eu", "4c", 0.133, 0.25, 0.0642], ["F", "4c", 0.4817, 0.25, 0.9267], ["F", "8d", 0.1652, 0.5657, 0.8961]], "relaxed_in": "r²SCAN", "starting_structure": "a measured one from the Crystallography Open Database"}, "ground_state": {"method": "r²SCAN", "program": "dft", "energy_above_hull_meV_per_atom": 0}, "notes_on_the_results": {"notes": ["By their coarse meshes of k-points, the list's energies can be several meV off.", "Its Eu has a moment of about 6 μB, which marks it as trivalent, or nearly so. The real trivalent ion has no moment in its ground state, since its orbital moment, which is left out here, cancels its spin. r²SCAN also puts its one empty majority-spin 4f level at or just above the Fermi level, which closes any real gap or makes it far too narrow.", "The magnetic order is undecided, since the lowest states are too close to rank with confidence. One of them has opposed spins and no net moment, and the values are for another.", "This is the lowest state found from 13 collinear starts. The list's distances and energies, per Eu, are from rougher runs with fewer k-points, on the structure to which parallel spins first relaxed. With the two compared states relaxed and with the full k-points, the best other state (spins opposed in all of the pairs at 3.68 Å, all at 3.99 Å, all at 4.30 Å and none at 4.41 Å) lies 0.8 meV per Eu higher. The gap depends on the order: in r²SCAN and on the same k-points, another state, with opposed spins and no net moment, has a gap that is 0.08 eV wider. The list leaves out further states, from −24 up.", "Parallel spins gain 36 meV per Eu by a distortion that changes the crystal's symmetry, to which an opposed order led, and the comparison allows for that. Much of that gain may come from another filling of the f orbitals, and not from the atoms' moves.", "A distortion to a lower symmetry strains the crystal by up to 0.4% and shifts atoms by up to 0.03 Å, which is averaged out in the structure that is given. Before that averaging, Eu has 9 F at 2.32 to 2.44 Å.", "The list is from before parallel spins gained 36 meV per Eu, so its differences hold much of that gain, and aren't couplings of the spins."]}}